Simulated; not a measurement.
{"material": "Pm-3m ScAl₃(111) on P6₃/mmc NiSb(10-10)", "family": "joints between two conductors", "design": {"substrate": "NiSb", "film": "ScAl3", "fit": 1}, "method": "One abrupt interface between two stoichiometric slabs in vacuum, at 0 K, with the film strained to the substrate. Indices are on the axes of each space group's standard setting. Each crystal was relaxed beforehand in r²SCAN+rVV10 in VASP. The learned potential PET-MAD ranked its faces and endings, and with D3 chose the arrangement, and but for magnetic metals and some other magnets set the film's thinning and inner displacements and each slab's far face, which DFT holds as they are. r²SCAN+rVV10 in our DFT code (PAW, 480 eV, dipole correction) relaxed up to 6 Å on each side of the interface, and the same atoms of each slab alone, for up to three pairs of endings. The values are those of the pair with the highest work of separation less the cost of its two cuts, which is the potential's less what the bare slabs gain in DFT.", "check_against_measurements": {"summary": "The works were compared with published values for 30 pairs. The 6 pairs of solid elements, whose values rest on estimated surface energies, were 0.27 J/m² off (root mean square), but the 24 of a metal on a carbide, nitride or boride, mostly measured as liquid drops and then raised by 28% (the median by which the solid metals' calculated surface energies exceed their liquids' measured surface tensions), were 1.3 J/m² too high on average, and their differences hardly beat predicting none (1.15 against 1.26 J/m²). The work functions of 41 faces, nearly all of elements, were 0.31 eV off, and 0.11 eV too low on average. Works between other compounds, and the distance, are unchecked. About a fifth of the library was added after this comparison: most of its magnets, ordered alloys and semimetals, every crystal of over 24 atoms, and those with Pr, Nd or a noble gas.", "properties": {"work of separation": {"bar": "missed, with an error in a change of 1.18 J/m², against a bar of 0.45 and 1.44 for predicting no change", "least_change_taken_as_resolved": "1.45 J/m²"}, "contact potential": {"bar": "missed, with an error in a change of 0.41 eV, against a bar of 0.30 and 0.82 for predicting no change", "least_change_taken_as_resolved": "0.45 eV"}}}, "warnings": ["Nothing tests how far the two crystals would react in time, or whether this interface could be grown. Other faces, endings or oxygen contents can give very different values."], "substrate": {"formula": "NiSb", "space_group": "P6_3/mmc", "lattice_lengths_A": [3.915, 3.915, 5.102], "face": "(10-10)", "cells_in_the_ending": 1, "outer_planes_before_relaxing": "Sb, Ni₂ at 1.1 Å, Sb at 2.3 Å", "on_the_relaxed_bare_face": "each element's outermost atom lies at a depth of 0.0 Å for Sb and 1.1 Å for Ni", "bare_work_function_eV": 4.76}, "film": {"formula": "ScAl3", "space_group": "Pm-3m", "lattice_lengths_A": [4.079, 4.079, 4.079], "face": "(111)", "cells_in_the_ending": 1, "outer_planes_before_relaxing": "ScAl₃, ScAl₃ at 2.4 Å", "on_the_relaxed_bare_face": "each element's outermost atom lies at a depth of 0.0 Å for Al and 0.2 Å for Sc", "note": "The lattice lengths are the unstrained crystal's, and the bare levels the strained film's.", "bare_work_function_eV": 4.37}, "fit": "4 cells of ScAl₃(111) on 6 of NiSb(10-10), with [1-21] along [0001], in 119.8 Å² and 176 atoms; the film is strained by +2.1% and +1.8% in the plane and −0.7% along its normal", "values": {"work_of_separation_J_per_m2": 1.48, "shortest_distance_across_A": 2.73, "contact_potential_eV": -0.4}, "standard_errors": {}, "definitions": {"work_of_separation_J_per_m2": "The energy to part the interface into two relaxed slabs, with the film still strained.", "shortest_distance_across_A": "The shortest distance between an atom of the substrate and one of the film.", "contact_potential_eV": "The film's work function less the substrate's, on the bare faces that join."}, "search": ["the learned potential PET-MAD, with D3's dispersion, relaxed 32 placings, and has a work of separation of 1.65 J/m² for this one", "NiSb ends, before relaxing and in one cell of its face, in Sb, Ni₂ at 1.1 Å, Sb at 2.3 Å", "ScAl₃ ends, before relaxing and in one cell of its face, in ScAl₃, ScAl₃ at 2.4 Å"], "other_endings": [], "bonding": "shortest distance across 2.73 Å (Al–Sb, the film's atom first); contacts within 1.17 times their covalent radii and 0.7 Å of both atoms' shortest: Al–Sb 8.3 per nm² at 2.73–2.96 Å, Sc–Sb 5.0 per nm² at 2.79–3.30 Å, Sc–Ni 1.7 per nm² at 3.24–3.25 Å", "structure": {"cell_A": [[0.0, 10.203, 0.0], [-11.744, 0.0, 0.0], [0.0, 0.0, 38.4]], "symbols": "Sb Ni Ni Sb Sb Ni Ni Sb Sb Ni Ni Sb Sb Ni Ni Sb Sb Ni Ni Sb Sb Ni Ni Sb Sb Ni Ni Sb Sb Ni Ni Sb Sb Ni Ni Sb Sb Ni Ni Sb Sb Ni Ni Sb Sb Ni Ni Sb Sb Ni Ni Sb Sb Ni Ni Sb Sb Ni Ni Sb Sb Ni Ni Sb Sb Ni Ni Sb Sb Ni Ni Sb Sb Ni Ni Sb Sb Ni Ni Sb Sb Ni Ni Sb Sb Ni Ni Sb Sb Ni Ni Sb Sb Ni Ni Sb Sc Al Al Al Sc Al Al Al Sc Al Al Al Sc Al Al Al Sc Al Al Al Sc Al Al Al Sc Al Al Al Sc Al Al Al Sc Al Al Al Sc Al Al Al Sc Al Al Al Sc Al Al Al Sc Al Al Al Sc Al Al Al Sc Al Al Al Sc Al Al Al Sc Al Al Al Sc Al Al Al Sc Al Al Al Sc Al Al Al", "substrate_atoms": 96, "positions_from_the_learned_potential_A": [[-7.83, 1.27, 7.31], [-5.87, 0.03, 8.47], [-5.87, 2.52, 8.47], [-3.92, 3.83, 9.4], [-5.87, 1.28, 10.67], [-3.92, 10.2, 11.74], [-3.91, 2.56, 11.75], [-5.87, 3.83, 12.87], [-7.83, 1.28, 14.0], [-5.89, 0.0, 15.12], [-5.88, 2.55, 15.12], [-3.92, 3.84, 16.16], [-5.88, 1.29, 17.4], [-7.83, 0.02, 18.55], [-7.75, 2.54, 18.63], [-5.75, 3.91, 19.51], [-7.83, 6.38, 7.31], [-5.87, 5.13, 8.47], [-5.87, 7.62, 8.47], [-3.92, 8.93, 9.4], [-5.87, 6.38, 10.67], [-3.92, 5.09, 11.74], [-3.91, 7.66, 11.75], [-5.87, 8.93, 12.87], [-7.83, 6.38, 14.0], [-5.89, 5.11, 15.11], [-5.89, 7.65, 15.14], [-3.92, 8.93, 16.2], [-5.9, 6.37, 17.42], [-7.83, 5.12, 18.55], [-7.91, 7.65, 18.63], [-5.85, 8.86, 19.44], [-3.91, 1.27, 7.31], [-1.96, 0.03, 8.47], [-1.96, 2.52, 8.47], [-0.0, 3.83, 9.4], [-1.96, 1.28, 10.67], [-0.0, 10.2, 11.74], [-11.74, 2.56, 11.75], [-1.96, 3.83, 12.87], [-3.91, 1.28, 14.0], [-1.97, 0.01, 15.1], [-1.96, 2.56, 15.1], [-11.74, 3.82, 16.21], [-1.98, 1.3, 17.36], [-3.94, 0.02, 18.42], [-3.9, 2.57, 18.37], [-1.93, 3.9, 19.43], [-3.91, 6.38, 7.31], [-1.96, 5.13, 8.47], [-1.96, 7.62, 8.47], [-0.0, 8.93, 9.4], [-1.96, 6.38, 10.67], [-0.0, 5.09, 11.74], [-11.74, 7.66, 11.75], [-1.96, 8.93, 12.87], [-3.91, 6.38, 14.0], [-1.95, 5.11, 15.1], [-1.96, 7.66, 15.1], [-11.74, 8.94, 16.16], [-1.93, 6.4, 17.36], [-3.87, 5.11, 18.36], [-3.9, 7.62, 18.45], [-1.99, 9.0, 19.43], [-11.74, 1.27, 7.31], [-9.79, 0.03, 8.47], [-9.79, 2.52, 8.47], [-7.83, 3.83, 9.4], [-9.79, 1.28, 10.67], [-7.83, 10.2, 11.74], [-7.83, 2.56, 11.75], [-9.79, 3.83, 12.87], [-11.74, 1.28, 14.0], [-9.77, 0.01, 15.11], [-9.77, 2.55, 15.14], [-7.82, 3.83, 16.28], [-9.76, 1.27, 17.42], [-0.05, 0.01, 18.36], [-0.01, 2.52, 18.46], [-9.81, 3.75, 19.44], [-11.74, 6.38, 7.31], [-9.79, 5.13, 8.47], [-9.79, 7.62, 8.47], [-7.83, 8.93, 9.4], [-9.79, 6.38, 10.67], [-7.83, 5.09, 11.74], [-7.83, 7.66, 11.75], [-9.79, 8.93, 12.87], [-11.74, 6.38, 14.0], [-9.78, 5.1, 15.13], [-9.77, 7.65, 15.12], [-7.84, 8.93, 16.28], [-9.77, 6.39, 17.4], [-11.71, 5.12, 18.43], [-0.01, 7.67, 18.37], [-9.91, 9.01, 19.52], [-3.46, 8.53, 31.02], [-7.83, 6.0, 31.09], [-6.39, 8.49, 31.09], [-4.95, 6.0, 31.09], [-3.46, 5.13, 28.66], [-4.94, 7.67, 28.72], [-6.39, 5.14, 28.72], [-1.98, 7.67, 28.72], [-6.39, 6.83, 26.35], [-1.99, 9.38, 26.36], [-3.46, 6.83, 26.36], [-4.92, 9.38, 26.35], [-3.47, 8.55, 24.03], [-7.87, 5.99, 24.06], [-6.38, 8.49, 24.01], [-4.9, 5.95, 24.02], [-3.54, 5.07, 21.59], [-4.91, 7.64, 21.72], [-6.46, 5.37, 21.73], [-1.97, 7.57, 21.74], [-9.33, 8.53, 31.02], [-1.96, 6.0, 31.09], [-0.52, 8.49, 31.09], [-10.82, 6.0, 31.09], [-9.33, 5.13, 28.66], [-10.81, 7.67, 28.72], [-0.52, 5.14, 28.72], [-7.85, 7.67, 28.72], [-0.52, 6.83, 26.35], [-7.86, 9.38, 26.36], [-9.33, 6.83, 26.36], [-10.79, 9.38, 26.35], [-9.3, 8.53, 24.0], [-2.03, 5.95, 24.0], [-0.52, 8.51, 23.98], [-10.8, 5.99, 24.06], [-9.33, 5.16, 21.81], [-10.88, 7.55, 21.71], [-0.52, 5.24, 21.58], [-7.88, 7.67, 21.42], [-6.4, 3.43, 31.02], [-10.77, 0.9, 31.09], [-9.33, 3.39, 31.09], [-7.89, 0.9, 31.09], [-6.39, 0.02, 28.66], [-7.87, 2.57, 28.72], [-9.33, 0.04, 28.72], [-4.91, 2.57, 28.72], [-9.33, 1.72, 26.35], [-4.93, 4.27, 26.36], [-6.39, 1.72, 26.36], [-7.86, 4.28, 26.35], [-6.42, 3.43, 24.0], [-10.82, 0.85, 24.02], [-9.34, 3.38, 24.0], [-7.85, 0.88, 24.06], [-6.4, 0.06, 21.8], [-7.83, 2.58, 21.43], [-9.26, 0.28, 21.75], [-4.84, 2.45, 21.71], [-0.52, 3.43, 31.02], [-4.9, 0.9, 31.09], [-3.46, 3.39, 31.09], [-2.02, 0.9, 31.09], [-0.52, 0.02, 28.66], [-2.0, 2.57, 28.72], [-3.46, 0.04, 28.72], [-10.79, 2.57, 28.72], [-3.45, 1.72, 26.35], [-10.8, 4.27, 26.36], [-0.52, 1.72, 26.36], [-1.99, 4.28, 26.35], [-0.51, 3.45, 24.03], [-4.92, 0.88, 24.06], [-3.45, 3.41, 23.98], [-1.95, 0.85, 24.0], [-0.43, 10.18, 21.6], [-2.01, 2.46, 21.74], [-3.45, 0.14, 21.56], [-10.82, 2.55, 21.71]], "relaxed_positions_A": [[-7.83, 1.27, 7.31], [-5.87, 0.03, 8.47], [-5.87, 2.52, 8.47], [-3.92, 3.83, 9.4], [-5.87, 1.28, 10.67], [-3.92, 10.2, 11.74], [-3.91, 2.56, 11.75], [-5.87, 3.83, 12.87], [-7.83, 1.28, 14.0], [-5.89, -0.01, 15.13], [-5.88, 2.55, 15.12], [-3.92, 3.84, 16.17], [-5.89, 1.27, 17.4], [-7.85, -0.0, 18.52], [-7.77, 2.54, 18.59], [-5.75, 3.86, 19.54], [-7.83, 6.38, 7.31], [-5.87, 5.13, 8.47], [-5.87, 7.62, 8.47], [-3.92, 8.93, 9.4], [-5.87, 6.38, 10.67], [-3.92, 5.09, 11.74], [-3.91, 7.66, 11.75], [-5.87, 8.93, 12.87], [-7.83, 6.38, 14.0], [-5.89, 5.1, 15.12], [-5.88, 7.65, 15.16], [-3.92, 8.93, 16.23], [-5.9, 6.37, 17.44], [-7.81, 5.1, 18.53], [-7.9, 7.64, 18.59], [-5.86, 8.87, 19.45], [-3.91, 1.27, 7.31], [-1.96, 0.03, 8.47], [-1.96, 2.52, 8.47], [-0.0, 3.83, 9.4], [-1.96, 1.28, 10.67], [-0.0, 10.2, 11.74], [-11.74, 2.56, 11.75], [-1.96, 3.83, 12.87], [-3.91, 1.28, 14.0], [-1.97, 0.0, 15.11], [-1.95, 2.56, 15.1], [-11.74, 3.82, 16.23], [-1.97, 1.29, 17.37], [-3.94, 0.01, 18.46], [-3.91, 2.56, 18.33], [-1.95, 3.87, 19.45], [-3.91, 6.38, 7.31], [-1.96, 5.13, 8.47], [-1.96, 7.62, 8.47], [-0.0, 8.93, 9.4], [-1.96, 6.38, 10.67], [-0.0, 5.09, 11.74], [-11.74, 7.66, 11.75], [-1.96, 8.93, 12.87], [-3.91, 6.38, 14.0], [-1.95, 5.11, 15.11], [-1.96, 7.66, 15.1], [-11.74, 8.94, 16.17], [-1.95, 6.39, 17.38], [-3.88, 5.09, 18.38], [-3.92, 7.62, 18.48], [-1.98, 8.97, 19.45], [-11.74, 1.27, 7.31], [-9.79, 0.03, 8.47], [-9.79, 2.52, 8.47], [-7.83, 3.83, 9.4], [-9.79, 1.28, 10.67], [-7.83, 10.2, 11.74], [-7.83, 2.56, 11.75], [-9.79, 3.83, 12.87], [-11.74, 1.28, 14.0], [-9.77, -0.0, 15.12], [-9.78, 2.54, 15.16], [-7.82, 3.82, 16.29], [-9.77, 1.26, 17.44], [-0.04, -0.01, 18.38], [-0.0, 2.52, 18.48], [-9.8, 3.76, 19.46], [-11.74, 6.38, 7.31], [-9.79, 5.13, 8.47], [-9.79, 7.62, 8.47], [-7.83, 8.93, 9.4], [-9.79, 6.38, 10.67], [-7.83, 5.09, 11.74], [-7.83, 7.66, 11.75], [-9.79, 8.93, 12.87], [-11.74, 6.38, 14.0], [-9.77, 5.09, 15.13], [-9.78, 7.65, 15.12], [-7.84, 8.92, 16.29], [-9.77, 6.37, 17.4], [-11.73, 5.11, 18.47], [-0.01, 7.66, 18.33], [-9.92, 8.96, 19.54], [-3.45, 8.55, 31.08], [-7.83, 6.01, 31.15], [-6.39, 8.51, 31.14], [-4.95, 6.01, 31.14], [-3.45, 5.14, 28.72], [-4.93, 7.69, 28.77], [-6.39, 5.16, 28.78], [-1.97, 7.69, 28.77], [-6.38, 6.84, 26.41], [-1.98, 9.39, 26.42], [-3.45, 6.84, 26.41], [-4.92, 9.39, 26.41], [-3.46, 8.55, 24.05], [-7.87, 5.99, 24.11], [-6.38, 8.51, 24.05], [-4.9, 5.96, 24.07], [-3.53, 5.1, 21.6], [-4.9, 7.65, 21.74], [-6.47, 5.35, 21.77], [-1.95, 7.58, 21.79], [-9.33, 8.55, 31.08], [-1.96, 6.01, 31.15], [-0.51, 8.51, 31.14], [-10.82, 6.01, 31.14], [-9.32, 5.14, 28.72], [-10.8, 7.69, 28.77], [-0.52, 5.16, 28.78], [-7.84, 7.69, 28.77], [-0.51, 6.84, 26.41], [-7.86, 9.39, 26.42], [-9.32, 6.84, 26.41], [-10.79, 9.39, 26.41], [-9.29, 8.55, 24.03], [-2.01, 5.96, 24.06], [-0.51, 8.54, 24.05], [-10.79, 5.98, 24.11], [-9.33, 5.17, 21.82], [-10.86, 7.57, 21.78], [-0.52, 5.24, 21.62], [-7.89, 7.68, 21.48], [-6.39, 3.45, 31.08], [-10.76, 0.91, 31.15], [-9.32, 3.4, 31.14], [-7.88, 0.91, 31.14], [-6.39, 0.04, 28.72], [-7.87, 2.58, 28.77], [-9.32, 0.06, 28.78], [-4.91, 2.58, 28.77], [-9.32, 1.74, 26.41], [-4.92, 4.29, 26.42], [-6.39, 1.74, 26.41], [-7.85, 4.29, 26.41], [-6.41, 3.45, 24.03], [-10.81, 0.86, 24.07], [-9.33, 3.4, 24.05], [-7.84, 0.89, 24.11], [-6.38, 0.07, 21.82], [-7.8, 2.58, 21.47], [-9.24, 0.26, 21.78], [-4.84, 2.46, 21.79], [-0.52, 3.45, 31.08], [-4.89, 0.91, 31.15], [-3.45, 3.4, 31.14], [-2.01, 0.91, 31.14], [-0.52, 0.04, 28.72], [-1.99, 2.58, 28.77], [-3.45, 0.06, 28.78], [-10.78, 2.58, 28.77], [-3.45, 1.74, 26.41], [-10.79, 4.29, 26.42], [-0.51, 1.74, 26.41], [-1.98, 4.29, 26.41], [-0.5, 3.45, 24.05], [-4.92, 0.88, 24.11], [-3.45, 3.44, 24.05], [-1.95, 0.85, 24.06], [-0.43, 10.2, 21.61], [-2.01, 2.48, 21.8], [-3.44, 0.14, 21.62], [-10.81, 2.56, 21.73]], "largest_force_eV_per_A": 0.014}, "run_times": ["structure search with the learned potential PET-MAD and D3 (176 atoms): 184 s on 16 vCPUs (AMD EPYC).", "r²SCAN+rVV10 relaxation of a slab in our DFT code, 3 runs (80 to 176 atoms): 56 to 528 s each on 16 vCPUs (AMD EPYC, Intel Xeon).", "r²SCAN+rVV10 single point of a slab in our DFT code, 3 runs (80 to 176 atoms): 90 to 884 s each on 16 vCPUs (AMD EPYC, Intel Xeon)."]}